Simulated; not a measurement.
{"formula": "SrPb3I8", "space_group": "R-3m", "property": "electric field gradients and quadrupole couplings", "method": {"name": "r²SCAN+rVV10", "program": "dft", "known_error": "In our tests on 74 crystals, 83 quadrupole couplings of various elements lay typically 10% from the measured ones, and within 25% four times in five, though small ones can be far off."}, "notes": ["The gradients are for atoms at rest. Vzz is the tensor's principal value of largest size. A coupling is the size of eQVzz/h, for the isotope's tabulated quadrupole moment Q (Stone, IAEA, INDC(NDS)-0833, 2021). A site's number counts its element's sites in the structure's order.", "Spin–orbit coupling is left out, which can move the gradients at and beside Pb and I. In our tests it moved some heavy elements' by next to nothing, and Bi's in Bi₂Se₃ by over half.", "We haven't compared a gradient at Pb with measurement, so the known error doesn't cover it.", "The remaining notes are on the crystal's structure and ground state.", "Without spin–orbit coupling, the gap in r²SCAN+rVV10 of a halide of Tl or Pb is typically about 10% too narrow.", "With spin–orbit coupling a gap in r²SCAN+rVV10 is usually too narrow, so it needn't be nearer the real one than the gap without."], "values": {"sites": {"Sr": {"Vzz_1e21_V_per_m2": 0.51, "asymmetry": 0.0, "isotope": "87Sr", "quadrupole_coupling_size_MHz": 3.78, "highest_NQR_line_MHz": 0.63}, "Pb": {"Vzz_1e21_V_per_m2": 2.06, "asymmetry": 0.19}, "I1": {"Vzz_1e21_V_per_m2": -0.53, "asymmetry": 0.0, "Vzz_axis": "along c", "isotope": "127I", "quadrupole_coupling_size_MHz": 8.8, "highest_NQR_line_MHz": 2.64}, "I2": {"Vzz_1e21_V_per_m2": -12.3, "asymmetry": 0.09, "Vzz_axis": "towards a neighbouring Sr", "isotope": "127I", "quadrupole_coupling_size_MHz": 205, "highest_NQR_line_MHz": 61.5}}}, "structure": {"cell": {"a": 9.235, "c": 21.134}, "sites": [["Sr", "3a", 0, 0, 0], ["Pb", "9e", 0.5, 0, 0], ["I", "6c", 0, 0, 0.2455], ["I", "18h", 0.1651, 0.8349, 0.579]], "relaxed_in": "r²SCAN+rVV10", "starting_structure": "a calculated one from the Alexandria database"}, "ground_state": {"method": "r²SCAN+rVV10", "program": "dft", "energy_above_hull_meV_per_atom": 5, "magnetic_order": "none"}, "notes_on_the_results": {"notes": ["By Löwdin's projections, I1's p orbital along the axis of Vzz holds 1.77 electrons, and the two across it 1.75 each on average; I2's p orbital along the axis of Vzz holds 1.84 electrons, and the two across it 1.73 each on average. These counts move charge from anions to cations, so they compare only between sites with like neighbours, and to about 0.03 electron. In our tests an imbalance of under 0.2 electron followed the gradient poorly."]}, "run_times": {"this_property": ["r²SCAN+rVV10 single point with electric field gradients (12 atoms, 80 k-points): 33 s on 4 vCPUs (Intel Xeon).", "r²SCAN+rVV10 single point (12 atoms, 80 k-points): 51 s on 4 vCPUs (Intel Xeon).", "Together these used 5.6 vCPU-minutes."]}}